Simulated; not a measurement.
{"formula": "BaSr2O3", "space_group": "P-3m1", "property": "orbital make-up of the electronic states", "method": {"name": "r²SCAN, with Löwdin's projections of the states", "program": "our DFT code", "known_error": "In our tests on 61 crystals, our DFT code and VASP agreed within 0.05 eV on a centre and 1 point on a share nine times in ten, but another choice of orbitals often changes a share by 10 to 60% of itself, and typically moves a centre by 0.1 eV, or by 0.3 for an early metal's d and 0.7 for a metal's p."}, "notes": ["Our DFT code projects the states on free atoms' orbitals, made orthogonal by Löwdin's method, and our own script averages over energy, so counts and shares are approximate.", "A shell's centre is the mean energy of the middle 80% of its filled states, over all its element's atoms, and its marks are the means around their 10% and 90% points. Its count includes its share of the bonds, so a formally empty shell has one too.", "What a shell has below the lowest energy that is counted, as in the 2s bands of N, O and F, is left out, so its count can be short.", "Energies are from the valence-band top, and states are counted down to −12 eV, or −17 for Ba 5p. A shell may have gaps between its marks, so its centre is a mean and needn't be a level. Weight in a distant band can pull a mark far out, and the centre too.", "The shares of the highest filled and the lowest empty state are means over any states that are degenerate with them. Those within 0.3 eV can differ, since a flatter band nearby can outweigh that state.", "The rest of the states lies in shells that aren't named, such as most elements' outer s, or in no orbital, as between the atoms. Most metals' empty p shells aren't projected on, so their neighbours' counts and shares take in part of that weight.", "The empty d shells of Ba and Sr are projected on for the shares, and not for the counts.", "The d shells of Ba and Sr are wide enough to take in part of the neighbours' states, so their weight in the filled states can be too high.", "These states are calculated without spin–orbit coupling, which would split Ba 5p.", "The remaining notes are on the crystal's structure and ground state.", "The gap in r²SCAN is typically 20 to 30% too narrow, by our tests."], "values": {"filled_shells": {"Ba 5p": {"electrons_per_atom": 5.9, "centre_eV": -10.69, "lower_mark_eV": -11.4, "upper_mark_eV": -10.0}, "O 2p": {"electrons_per_atom": 5.4, "centre_eV": -0.68, "lower_mark_eV": -1.4, "upper_mark_eV": -0.2}}, "shares_within_0.3_eV_of_the_valence_band_top_percent": {"O 2p": 87, "Sr 4d": 5, "Ba 5d": 2, "the rest": 6}, "shares_within_0.3_eV_of_the_conduction_band_bottom_percent": {"Ba 5d": 60, "Sr 4d": 35, "O 2p": 4, "the rest": 1}, "shares_of_the_highest_filled_state_percent": {"O 2p": 94, "the rest": 5}, "shares_of_the_lowest_empty_state_percent": {"Ba 5d": 58, "Sr 4d": 39, "O 2p": 2}}, "structure": {"cell": {"a": 3.731, "c": 9.197}, "sites": [["Ba", "1a", 0, 0, 0], ["Sr", "2d", "1/3", "2/3", 0.3404], ["O", "1b", 0, 0, 0.5], ["O", "2d", "1/3", "2/3", 0.8189]], "relaxed_in": "r²SCAN", "starting_structure": "a calculated one from the Open Quantum Materials Database"}, "ground_state": {"method": "r²SCAN", "program": "our DFT code", "energy_above_hull_meV_per_atom": 20, "magnetic_order": "none"}, "notes_on_the_results": {"notes": ["The highest energy at which Ba 5p holds most of the states is −10.14 eV, and the next band begins 8.20 eV above that."]}, "run_times": {"this_property": ["Our DFT code, r²SCAN single point with density of states, 2 runs (6 atoms, 192 k-points, 1,734-point k-mesh for the density of states): 13 to 20 s each on 4 vCPUs (AMD EPYC).", "Of these, the runs added for the analysis of the shells (methods run: r²SCAN) used 52 vCPU-seconds.", "Of these, the runs added for the analysis of the band edges (methods run: r²SCAN) used 80 vCPU-seconds.", "A calculation may also rest on runs that weren't added for it."]}}